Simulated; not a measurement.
{"material": "amorphous SiO₂/largely crystalline HfO₂ with an oxide layer of 50% Ga and 50% Sn", "family": "dipole layers between amorphous silica and largely crystalline hafnia", "design": {"dopant": "Sn", "codopant": "Ga", "share": 50}, "added_cations_1e14_per_cm2": {"Ga": 3.63, "Sn": 3.63}, "method": "Learned potentials made this structure. NEP89 quenched the two films, and PET-MAD relaxed them, and then, with every mass set to 25 u, melted the middle of the stack at 5000 K, held it at 3200 K for 4.5 ps, cooled it to 1400 K in 9 ps and then to 100 K, and relaxed it. r²SCAN at 500 eV (PAW, Γ point, dipole correction) then relaxed it for up to 12 steps, towards 0.12 eV/Å. Atoms tagged 0 stayed where the potentials put them, and those tagged 2 moved as one body. The undoped stacks' and crystalline oxides' values were calculated beforehand in the DFT code, with the same PAW files. A threshold shift is the vacuum step of a blank, which is the same stack with a layer of HfO₂, less this stack's.", "check_against_measurements": "This method missed its check: for six elements, differences between mean shifts were 0.32 V off, where 0.25 was allowed and predicting no change gives 0.44. That supports a large change's direction, and not its size. The other quantities are unchecked. No measured shift was compared for Ga. No measured shift was compared for Sn.", "limits": "There is no silicon channel, gate metal or fixed charge, and the layer was put at the interface by hand. The potentials have no explicit long-range electrostatics. PET-MAD's energies favour large dipoles more than r²SCAN's do, so it probably exaggerates differences between layers. The slab's free faces can set its gap. The melt's height is fixed by an assumed volume for each oxide, which the added thickness mostly repeats.", "note": "This is one small glass. Its step scatters from glass to glass by 0.6 to 1.2 V, depending on the layer, so only the mean of many is a prediction. A state's shares are as the DFT code divides it among the atoms, and another division would give other shares.", "zero_of_the_shifts": "The blank only adds HfO₂ to HfO₂, which should shift nothing, yet its vacuum step lies 0.26 ± 0.05 V from that of the stack with no layer, for an unknown cause. So the zero of these shifts is unsure by about that much, and those from the blank were mostly more negative than the measured ones.", "threshold_shift_of_all_cells_V": {"mean": 0.035, "standard_error": 0.071, "cells": 122, "mean_from_the_stack_with_no_layer": 0.296}, "r2SCAN": {"vacuum_step_hafnia_less_silica_eV": -1.912, "slab_gap_eV": 3.879, "highest_filled_state_shares": {"O": 0.95, "Si": 0.01, "Hf": 0.02, "Ga": 0.01, "Sn": 0.01}, "lowest_empty_state_shares": {"O": 0.6, "Si": 0.02, "Hf": 0.09, "Ga": 0.09, "Sn": 0.2}, "threshold_shift_V": 0.996, "largest_force_left_eV_per_angstrom": 0.089, "dopants": {"Ga": {"effective_coordination_number": 4.57, "oxygen_bond_angstrom": 1.913, "share_of_its_oxygens_on_Si": 0.12, "share_of_its_oxygens_on_Hf": 0.76}, "Sn": {"effective_coordination_number": 4.72, "oxygen_bond_angstrom": 1.997, "share_of_its_oxygens_on_Si": 0.35, "share_of_its_oxygens_on_Hf": 0.41}}, "Si_O_Si_bridges": 42, "oxygens_on_one_Si": 12, "O_O_bonds": 0}, "structure_from_the_learned_potentials": {"cell_angstrom": [10.5, 10.5, 30.0], "elements": "O O O O O O O O O O Si O O Si O Si O Si Si Si O O Si O Si Si O O O O O O O O O Si Si Si Si O O O O Si Si Si Si O O O O O O Si O Si Si Si O Si Si O O O Si O O O O O O O O O Hf O O Hf O O O O Hf Hf O Hf Hf O O O O O O O Hf Hf Hf O O O Hf O O O O Hf O O O O O Hf Hf O O O O Hf O O O Hf Hf O O Hf Hf O O O Hf O Hf O O Hf Hf O Hf O Hf O O O O O O O Ga O O O Sn Ga Sn Ga Sn Ga Sn O O O O O O O", "tags": "1111110101100110011011001100011111101000000011001010110101000101010000002122121222221111211211111221122111122212122222112121221122222111112122111111111111111111111111", "positions_angstrom": [[3.692, 6.923, 13.845], [6.128, 6.582, 12.876], [9.821, 9.976, 11.368], [1.484, 0.49, 10.319], [10.076, 5.233, 11.577], [1.508, 4.199, 13.22], [4.453, 9.65, 7.249], [9.986, 10.257, 20.753], [8.537, 1.467, 6.801], [8.23, 7.029, 11.22], [4.542, 6.06, 12.784], [7.376, 3.233, 5.488], [0.946, 4.693, 7.489], [2.928, 3.383, 13.105], [5.924, 0.276, 11.16], [6.876, 3.673, 9.411], [5.668, 2.308, 7.012], [7.169, 3.686, 17.174], [1.469, 2.071, 10.745], [7.638, 4.477, 6.528], [7.631, 4.612, 10.492], [6.986, 2.118, 9.817], [7.037, 1.801, 6.273], [3.736, 7.984, 9.308], [10.441, 4.669, 13.075], [0.017, 10.305, 9.976], [4.227, 7.091, 6.901], [0.634, 2.072, 7.081], [2.06, 8.692, 7.383], [7.222, 9.152, 12.727], [3.504, 1.28, 16.904], [4.196, 6.21, 11.181], [3.366, 2.262, 14.314], [0.002, 2.294, 11.417], [8.131, 1.272, 12.348], [10.15, 5.696, 7.513], [6.869, 0.246, 12.481], [1.544, 3.213, 7.819], [5.978, 0.838, 9.66], [6.539, 0.26, 5.896], [0.088, 8.867, 9.215], [5.784, 6.479, 8.878], [7.687, 3.846, 8.027], [4.573, 2.698, 8.138], [6.941, 7.716, 11.969], [4.882, 7.155, 10.059], [0.469, 8.68, 7.633], [9.09, 5.178, 6.388], [5.894, 8.144, 10.811], [5.279, 3.87, 9.053], [10.366, 1.064, 13.743], [10.352, 9.984, 6.857], [2.688, 2.475, 11.754], [9.532, 1.993, 12.697], [9.738, 0.863, 8.988], [9.986, 7.27, 14.792], [5.798, 6.813, 7.271], [8.887, 5.683, 10.543], [4.536, 1.378, 9.094], [9.944, 0.983, 7.387], [3.575, 8.362, 7.719], [6.066, 0.88, 13.739], [6.461, 5.6, 6.442], [4.398, 9.733, 15.166], [6.073, 9.755, 7.112], [9.394, 3.454, 13.385], [9.519, 5.755, 9.006], [6.605, 8.215, 6.96], [3.15, 3.108, 7.478], [6.627, 10.364, 8.528], [1.504, 2.949, 9.406], [10.481, 7.232, 7.116], [4.629, 1.204, 22.695], [8.825, 7.448, 15.892], [1.127, 7.925, 24.085], [1.124, 9.179, 22.502], [8.543, 4.096, 16.446], [6.376, 5.34, 22.984], [4.167, 4.461, 13.063], [1.129, 6.453, 22.697], [6.375, 3.966, 24.455], [8.123, 9.181, 22.502], [9.876, 5.342, 22.985], [4.629, 2.673, 24.086], [7.43, 2.956, 18.695], [1.002, 3.536, 20.314], [10.124, 0.717, 18.858], [8.285, 5.56, 19.124], [8.126, 6.456, 22.694], [8.039, 0.032, 18.902], [2.973, 10.403, 20.795], [1.13, 3.928, 22.505], [6.374, 7.737, 20.53], [6.356, 10.35, 20.839], [8.024, 8.893, 16.95], [1.164, 8.775, 20.413], [3.046, 1.132, 19.12], [2.878, 1.526, 24.512], [2.876, 3.967, 24.463], [9.707, 2.486, 20.224], [8.234, 3.973, 20.35], [9.872, 1.527, 24.512], [2.878, 6.777, 24.512], [4.492, 7.737, 18.765], [6.219, 7.695, 16.865], [6.309, 6.497, 18.619], [10.005, 5.014, 20.91], [6.376, 9.217, 24.46], [8.127, 1.209, 22.686], [4.627, 6.456, 22.693], [2.97, 7.86, 20.811], [9.874, 0.091, 22.985], [4.447, 3.892, 20.391], [6.375, 6.774, 24.511], [9.876, 6.777, 24.511], [4.633, 9.18, 22.5], [4.624, 3.928, 22.504], [2.876, 0.091, 22.985], [1.499, 9.991, 18.709], [4.415, 5.348, 19.048], [1.126, 1.204, 22.702], [4.724, 8.983, 20.449], [4.628, 7.925, 24.084], [6.346, 4.67, 20.815], [2.877, 9.218, 24.453], [8.127, 2.675, 24.081], [5.045, 1.187, 15.342], [4.895, 2.227, 19.289], [8.127, 3.933, 22.499], [6.381, 1.524, 24.509], [8.126, 7.925, 24.086], [9.875, 3.968, 24.456], [6.379, 0.088, 22.984], [2.646, 5.066, 20.793], [2.875, 8.272, 16.688], [8.051, 9.005, 20.392], [6.397, 1.121, 18.427], [9.465, 1.674, 17.296], [1.127, 2.677, 24.089], [6.375, 10.374, 16.726], [2.878, 5.339, 22.989], [9.872, 9.218, 24.457], [9.813, 7.79, 20.459], [1.243, 2.063, 18.729], [7.927, 7.956, 18.624], [4.716, 10.25, 18.71], [9.645, 8.291, 13.597], [1.264, 7.121, 19.018], [10.066, 6.237, 19.395], [10.159, 5.77, 14.222], [6.276, 2.39, 16.593], [2.807, 2.589, 20.558], [10.292, 3.418, 17.039], [1.141, 9.105, 16.904], [2.787, 8.508, 14.61], [2.081, 1.551, 15.664], [0.272, 9.77, 13.075], [3.001, 6.503, 19.5], [4.701, 8.952, 17.078], [1.25, 3.13, 15.835], [9.915, 9.516, 17.424], [6.28, 4.98, 17.332], [1.539, 10.297, 15.446], [0.407, 4.598, 18.562], [0.904, 7.759, 15.448], [2.099, 9.153, 12.892]]}, "structure_after_r2SCAN": {"cell_angstrom": [10.5, 10.5, 30.0], "elements": "O O O O O O O O O O Si O O Si O Si O Si Si Si O O Si O Si Si O O O O O O O O O Si Si Si Si O O O O Si Si Si Si O O O O O O Si O Si Si Si O Si Si O O O Si O O O O O O O O O Hf O O Hf O O O O Hf Hf O Hf Hf O O O O O O O Hf Hf Hf O O O Hf O O O O Hf O O O O O Hf Hf O O O O Hf O O O Hf Hf O O Hf Hf O O O Hf O Hf O O Hf Hf O Hf O Hf O O O O O O O Ga O O O Sn Ga Sn Ga Sn Ga Sn O O O O O O O", "tags": "1111110101100110011011001100011111101000000011001010110101000101010000002122121222221111211211111221122111122212122222112121221122222111112122111111111111111111111111", "positions_angstrom": [[3.642, 6.765, 13.792], [6.111, 6.478, 12.854], [9.785, 9.974, 11.336], [1.49, 0.446, 10.28], [10.067, 5.151, 11.552], [1.493, 4.092, 13.187], [4.453, 9.65, 7.249], [9.865, 9.874, 20.629], [8.537, 1.467, 6.801], [8.22, 6.986, 11.207], [4.533, 5.937, 12.737], [7.376, 3.233, 5.488], [0.946, 4.693, 7.489], [2.91, 3.277, 13.07], [5.917, 0.208, 11.129], [6.876, 3.673, 9.411], [5.668, 2.308, 7.012], [7.025, 3.421, 17.046], [1.468, 2.02, 10.709], [7.638, 4.477, 6.528], [7.628, 4.594, 10.497], [6.977, 2.117, 9.831], [7.037, 1.801, 6.273], [3.736, 7.984, 9.308], [10.419, 4.532, 13.024], [0.008, 10.298, 9.957], [4.227, 7.091, 6.901], [0.634, 2.072, 7.081], [2.06, 8.692, 7.383], [7.214, 9.067, 12.731], [3.383, 1.027, 16.836], [4.186, 6.122, 11.14], [3.299, 2.126, 14.274], [0.004, 2.22, 11.4], [8.096, 1.188, 12.346], [10.15, 5.696, 7.513], [6.849, 0.15, 12.449], [1.544, 3.213, 7.819], [5.978, 0.838, 9.66], [6.539, 0.26, 5.896], [0.088, 8.867, 9.215], [5.784, 6.479, 8.878], [7.687, 3.846, 8.027], [4.573, 2.698, 8.138], [6.921, 7.632, 11.967], [4.859, 7.119, 10.052], [0.469, 8.68, 7.633], [9.09, 5.178, 6.388], [5.856, 8.089, 10.846], [5.279, 3.87, 9.053], [10.345, 0.928, 13.704], [10.352, 9.984, 6.857], [2.694, 2.385, 11.716], [9.521, 1.871, 12.658], [9.738, 0.863, 8.988], [9.902, 7.109, 14.656], [5.798, 6.813, 7.271], [8.888, 5.65, 10.532], [4.536, 1.378, 9.094], [9.944, 0.983, 7.387], [3.575, 8.362, 7.719], [6.004, 0.755, 13.69], [6.461, 5.6, 6.442], [4.301, 9.519, 15.052], [6.073, 9.755, 7.112], [9.378, 3.322, 13.354], [9.519, 5.755, 9.006], [6.605, 8.215, 6.96], [3.15, 3.108, 7.478], [6.627, 10.364, 8.528], [1.504, 2.949, 9.406], [10.481, 7.232, 7.116], [4.498, 0.76, 22.588], [8.679, 7.317, 15.673], [0.996, 7.481, 23.978], [0.993, 8.735, 22.395], [8.39, 3.825, 16.298], [6.244, 4.896, 22.877], [4.161, 4.336, 13.022], [0.998, 6.009, 22.59], [6.244, 3.522, 24.348], [7.992, 8.737, 22.395], [9.745, 4.898, 22.878], [4.497, 2.229, 23.979], [7.302, 2.683, 18.554], [0.877, 3.166, 20.203], [9.987, 0.408, 18.763], [8.13, 5.239, 19.039], [7.995, 6.012, 22.588], [7.895, -0.272, 18.805], [2.859, 10.015, 20.681], [0.998, 3.484, 22.398], [6.252, 7.362, 20.374], [6.229, 9.939, 20.76], [7.9, 8.666, 16.841], [1.037, 8.399, 20.293], [2.934, 0.789, 19.025], [2.747, 1.082, 24.405], [2.745, 3.523, 24.356], [9.561, 2.124, 20.109], [8.103, 3.627, 20.238], [9.74, 1.083, 24.405], [2.747, 6.333, 24.406], [4.351, 7.429, 18.615], [6.11, 7.451, 16.743], [6.187, 6.228, 18.462], [9.879, 4.641, 20.8], [6.245, 8.773, 24.353], [7.996, 0.765, 22.579], [4.495, 6.012, 22.586], [2.846, 7.478, 20.698], [9.743, -0.353, 22.878], [4.331, 3.531, 20.29], [6.244, 6.331, 24.405], [9.745, 6.333, 24.404], [4.501, 8.736, 22.393], [4.492, 3.484, 22.397], [2.745, -0.353, 22.878], [1.387, 9.65, 18.604], [4.34, 5.041, 19.001], [0.994, 0.76, 22.595], [4.592, 8.616, 20.329], [4.497, 7.481, 23.977], [6.223, 4.244, 20.745], [2.746, 8.774, 24.347], [7.995, 2.231, 23.974], [4.911, 0.979, 15.236], [4.792, 1.895, 19.198], [7.995, 3.489, 22.392], [6.25, 1.08, 24.402], [7.994, 7.482, 23.979], [9.744, 3.525, 24.349], [6.248, -0.356, 22.877], [2.5, 4.681, 20.663], [2.778, 8.052, 16.568], [7.926, 8.639, 20.268], [6.289, 0.842, 18.292], [9.328, 1.378, 17.184], [0.995, 2.233, 23.982], [6.263, 10.128, 16.608], [2.746, 4.895, 22.882], [9.74, 8.774, 24.35], [9.684, 7.417, 20.349], [1.12, 1.709, 18.644], [7.847, 7.642, 18.476], [4.626, 9.937, 18.602], [9.665, 8.085, 13.405], [1.141, 6.747, 18.923], [9.928, 5.876, 19.283], [10.1, 5.588, 14.197], [6.142, 2.13, 16.48], [2.689, 2.222, 20.457], [10.117, 3.13, 16.891], [1.039, 8.878, 16.808], [2.692, 8.323, 14.514], [1.978, 1.353, 15.595], [0.236, 9.642, 13.009], [2.882, 6.141, 19.387], [4.598, 8.696, 16.952], [1.139, 2.92, 15.762], [9.796, 9.248, 17.322], [6.128, 4.708, 17.192], [1.438, 10.099, 15.37], [0.231, 4.243, 18.455], [0.802, 7.58, 15.353], [2.058, 9.027, 12.807]]}, "run_times": ["melt and quench of 2 cells with the learned potential PET-MAD, 64 runs (166 atoms): 2,485 to 5,979 s each on 4 vCPUs (AMD EPYC, Intel Xeon).", "r²SCAN relaxation, 128 runs (166 atoms): 150 to 1,558 s each on 16 vCPUs (AMD EPYC, Intel Xeon).", "HSE06 single point, 4 runs (166 atoms): 434 to 637 s each on 16 vCPUs (AMD EPYC)."]}